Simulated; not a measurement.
{"formula": "Fe2RhAu", "space_group": "P4/mmm", "property": "band gap", "method": {"name": "HSE06, without phonons or spin–orbit coupling", "program": "dft", "known_error": "In our tests HSE06 closed several narrow gaps, of up to 0.3 eV, and an optical one of 0.75 eV. A zero can also be false where the real crystal has a lower symmetry."}, "notes": ["The remaining notes are on the crystal's structure and ground state.", "r²SCAN puts the magnetic metals Cr, Fe and Co too low in energy beside many of their compounds, so one that has been made can seem unstable, most of all where that element is among its competing phases.", "The magnetic orders were compared without spin–orbit coupling, which is strong on Rh, and can change which is lowest.", "r²SCAN can give a metal moments that are too large, or that the real one lacks, and can choose the wrong order."], "structure": {"cell": {"a": 3.881, "c": 3.727}, "sites": [["Fe", "2e", 0, 0.5, 0.5], ["Rh", "1a", 0, 0, 0], ["Au", "1c", 0.5, 0.5, 0]], "relaxed_in": "r²SCAN", "starting_structure": "a calculated one from the Alexandria database"}, "values": {"band_gap_eV": 0.0}, "ground_state": {"method": "r²SCAN", "program": "dft", "energy_above_hull_meV_per_atom": 97, "band_gap_eV": 0.0, "band_gap_with_spin_orbit_eV": 0.0, "magnetic_order": "ferromagnetic"}, "notes_on_the_results": {"notes": ["Neither spin has a gap at the Fermi level in HSE06."]}, "run_times": {"this_property": ["HSE06 single point with band energies (4 atoms, 250 k-points, bands at 9 k-points, spin-polarised): 25 s on 16 vCPUs (Intel Xeon).", "HSE06 single point (4 atoms, 250 k-points, spin-polarised): 20 s on 16 vCPUs (Intel Xeon).", "Together these used 12 vCPU-minutes."]}}